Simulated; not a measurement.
{"title": "Cl• breaking the Ge–Ge back bond of (*Ge)₂GeF₂, on Ge(111), with one F on each top Ge atom (after 1 F₂)", "sort": "a radical's attack on a back bond", "process": "chemical etching, by neutral molecules or atoms in a vacuum, with no ions, light or solvent", "equation": "(*Ge)₂GeF₂ + Cl(g) → (*Ge)GeClF₂ + *Ge•", "notation": "A star marks an atom that is bound to the rest of the solid, a dot a dangling bond, and (g) one molecule or atom in the gas.", "surface": "Ge(111), with one F on each top Ge atom. It was made from the H-ended face, with F in place of each H. The surface had already been through (*Ge)₃GeF + F₂(g) → (*Ge)₂GeF₂ + *GeF. Each earlier step gave the lowest such product that a search found, whatever its barrier.", "molecules": ["Cl, chlorine atom"], "series": [{"series": "A radical breaks one of a surface atom's bonds (the surface: Ge(111), with one F on each top Ge atom; the site: 1; the bond: to *Ge (a back bond); the atom's end groups: F₂; the atom's bonds to the solid: 2; the atom that the radical attacks: the reacting one; the earlier steps: 1 × F₂)", "what_changes": "the etchant", "here": "Cl"}, {"series": "A radical breaks one of a surface atom's bonds (the etchant: Cl; the atom's end groups: F₂; the atom's bonds to the solid: 2; the atom that the radical attacks: the reacting one; the earlier steps: 1 × F₂; the kind of bond: one to the solid)", "what_changes": "the surface and its site", "here": "Ge(111), with one F on each top Ge atom; site 1; (*Ge)₂GeF₂; bond to *Ge (a back bond)"}, {"series": "A radical breaks one of a surface atom's bonds (the etchant: Cl; the surface: Ge(111), with one F on each top Ge atom; the site: 1; the atom's end groups at first: F; the atom that the radical attacks: the reacting one; the kind of bond: one to the solid; the earlier steps' gas: F₂)", "what_changes": "the number of earlier steps on that atom", "here": "1, (*Ge)₂GeF₂, bond to *Ge (a back bond)"}], "method": {"slab": "The slab was cut from the bulk crystal, with 3 bilayers and an H-capped back. The lowest bilayer and its H are held. For this record DFT relaxed all but the 27 held atoms of the slab's 74 (Ge₅₄H₉F₁₁), in a periodic cell of 12.00 by 12.00 Å at 120° (1.25 nm²) that is 27.5 Å high.", "dft": "Plane-wave PAW DFT, with a cutoff of 570 eV (around which the plane waves fade out), a 2×2 mesh of k-points shifted from Γ by 0.5 and 0.5 of a step, Gaussian smearing of 0.01 eV and a dipole correction. Each gas is one molecule in a box, at the same cutoff. Structures were converged on r²SCAN+rVV10's own forces, to 0.03 eV/Å unless a doubt says otherwise, by our optimiser, in which a learned potential only chooses the next point. Each energy is then a single point with a search for lower electronic states, magnetic ones included. The values in HSE06-D3(BJ), rev-vdW-DF2 and RPBE are such single points on r²SCAN+rVV10's structures, and not those methods' own minima or saddles. RPBE has no dispersion term, so can put a state that dispersion binds, as it does a large adsorbed molecule, far too high.", "search": "Paths were searched with the potential PET-MAD (PET-MAD-S 1.6, learned from r²SCAN without spin), with D3(BJ) added. From 2 choices of reacting atoms it relaxed 114 poses with the bonds half made, tried to climb from 10 of them to saddles, and drove the bonds from 10 other starts, and found 9 paths, repeats included. The lowest paths, if any, were then tried in DFT. A lower path, or another reaction altogether, may exist. Any barrier between the gas and the path's start wasn't searched for in DFT. Beside those counts, a second search from 26 new starts, with another learned potential, offered DFT two further paths. Paths that begin after some other reaction were refused. That was so for 3 of the first search's tries, so another reaction may come first. The lowest product was also sought by a second search, from new starts. Products with no other broken bond were also sought from every side of the bond. DFT's best path from those searches strayed from the named mechanism, with its top at -1.38 eV from the reactants apart in r²SCAN+rVV10. In a further try DFT led the etchant to the bond along 5 open lines, which PET-MAD had helped to choose. On a line, one of the etchant's atoms was held near points 0.2 Å apart while the rest relaxed roughly, and was then let go. Saddles were sought freely from the humps of any line that ended as asked. Of 5 starts, 4 gave the step's new bonds with no other change, and 1 took the etchant to another atom or bond. The path that is given came from that try.", "clusters": "A value “on a cluster” is the slab's in HSE06-D3(BJ), plus the named method's less HSE06-D3(BJ)'s on H15ClF3Ge7, which is cut from each structure around the reacting atoms, with H on its 15 cut bonds. A gas is its own cluster. Those runs are the DFT code's, all-electron and scalar-relativistic, with the functionals in x2c-TZVPPall with added diffuse functions, and with no counterpoise correction. Whatever the cluster leaves out, such as most of a molecule's binding by dispersion, stays the hybrid's. As a test of the cut, the change from r²SCAN+rVV10 to HSE06-D3(BJ) in the reaction energy differs by 0.03 eV between cluster and slab, or 1% of that value.", "zero_point_terms": "They are harmonic, from the vibrations of 10 atoms at and around the reacting bonds, with all the others held.", "warnings": "The optimiser's points go through the program's interface for dynamics, which can warn of a trajectory's energy whenever the search jumps to an unrelated structure. A real change of electronic state at a given structure shows against its single point, and is then listed as a doubt."}, "known_errors": ["For five abstractions of H from silanes and germane by H or Br atoms in the gas, whose measured activation energies are 0.03 to 0.22 eV, r²SCAN+rVV10 and HSE06-D3(BJ) gave no barrier, and CCSD(T) on r²SCAN+rVV10's paths was 67% too low, so all missed our mark. The highest step of one atom's removal didn't predict the measured activation energies of eight whole etches of Si and SiO₂, and missed our mark. Three of those, all by halogens or their atoms, had a stage for which no path to a stable product was found, and the other five were off by 0.8 eV on average (about 80%).", "In a random 44 steps with a whole barrier, a harder search from another seed moved that by a mean 0.04 eV (3%), and lowered no highest saddle by over 0.05 eV, but in two it found only a barrier 0.3 or 0.5 eV (5 or 48%) higher. Of eight with a partial or stray path, it lowered one by 1.05 eV (75% of those barriers' mean). Of 11 with no barrier, it gave a saddle in one. ", "Energies are electronic ones, extrapolated to no smearing, with no zero-point, thermal or entropy terms and no spin–orbit coupling. They hold for this slab and coverage, and the slab's size wasn't varied for this case.", "A surface that earlier steps prepared may not be in its lowest form. "], "doubts": ["Semilocal DFT spreads an unpaired electron too widely, which usually lowers a radical's barriers, and can remove them.", "Spin–orbit coupling is left out. It lowers a free halogen atom more than a bound one, so energies from the gas are too low, slightly for Cl and most for I.", "In the surface before the step F74 lies 1.8 Å under Ge46, where it may not get directly from the gas.", "Some of these results are doubtful; see the notes after them."], "reacting_bonds": {"mechanism_searched": "The radical binds to the reacting Ge atom, and the bond parts. An attack on the bond's other atom is another step.", "site_and_mechanism": "directly", "bonds_to_form": ["Ge46–Cl75"], "bonds_to_break": ["Ge46–Ge40"]}, "outcome": "No barrier was found along this path. DFT followed it to the reacted state. It starts 0.10 eV below the reactants apart, with the gas's nearest atom 3.4 Å from one of the surface's. The etchant was led in along one line, and was let go 2.6 Å from the atom at which it was aimed. From any point to a later one the energy rose by no more than 0.04 eV. A free etchant may well be drawn to another atom first.", "values": [{"quantity": "barrier from the path's start to its end", "definition": "No saddle was found, in r²SCAN+rVV10. The other methods didn't test that.", "eV": {"r²SCAN+rVV10": 0.0}}, {"quantity": "reaction energy", "definition": "The energy of the path's end less that of the reactants apart. It's negative where the step releases energy. The product is the minimum in which this path ends, and may not be the lowest.", "eV": {"r²SCAN+rVV10": -2.03, "HSE06-D3(BJ)": -1.9, "rev-vdW-DF2": -2.05, "RPBE": -1.76, "ωB97M-V on a cluster": -1.93}, "agreement": "The slab's 3 methods with dispersion agree on the sign, and span 0.15 eV, or 7% of r²SCAN+rVV10's value. RPBE, without dispersion, has the same sign as r²SCAN+rVV10.", "zero_point_term_to_add_eV": {"r²SCAN+rVV10": 0.02}}], "notes": ["A separate search over sites and conformers found no product of this equation alone that lies more than 0.05 eV below this path's."], "states": {"about": "All of these are r²SCAN+rVV10's, unless a key names another method. An atom's number is its place in the cell, and a bonded neighbour is any atom within about 1.3 times the sum of the covalent radii, which at a saddle can be a mere contact. Energies count from the surface before the step, with any arriving gas far away. Bader's charges are left out where their basins were doubtful, and on a slab with covalent bonds between like atoms, where their signs can mislead. Löwdin's are on another scale, and are too positive by the electrons that their orbitals miss, as their mean shows. Atoms' moments are Hirshfeld's. A slab's gap and edges are those of the whole thin slab at its k-points, surface states and underside included, so they aren't the material's own. Those points omit Γ, so they can overstate even the slab's gap, and serve only to compare states. The dipole is the whole cell's, and is positive where its positive end is on top.", "in_order": [{"state": "the surface before the step", "is": "a minimum", "lengths_Å": {"Ge46–Ge40": 2.43}, "bonded_neighbours_Å": {"Ge40": "Ge49 2.42, Ge50 2.42, Ge46 2.43, Ge31 2.49", "Ge46": "F64 1.73, F73 1.75, F74 2.31, Ge37 2.43, Ge40 2.43"}, "loewdin_charges_e": {"Ge40": -0.08, "Ge46": 1.14, "mean of all atoms": 0.03}, "gap_eV": {"r²SCAN+rVV10": 1.49, "HSE06-D3(BJ)": 1.86}, "band_edges_from_the_vacuum_eV": {"r²SCAN+rVV10": {"highest_filled": -7.54, "lowest_empty": -6.05}, "HSE06-D3(BJ)": {"highest_filled": -7.86, "lowest_empty": -6.0}}, "dipole_e_Å": -1.97}, {"state": "the arriving gas", "is": "an atom of Cl", "bonded_neighbours_Å": {"Cl75": "none"}, "loewdin_charges_e": {"Cl75": 0.01, "mean of all atoms": 0.01}, "moments_muB": {"molecule": 1.0, "Cl75": 1.0}}, {"state": "the path's start", "is": "no minimum, but the outer end of the line along which the etchant was led", "energy_eV": -0.1, "lengths_Å": {"Ge46–Cl75": 4.21, "Ge46–Ge40": 2.43}}, {"state": "the path's end", "is": "a minimum", "energy_eV": -2.03, "lengths_Å": {"Ge46–Cl75": 2.1, "Ge46–Ge40": 3.65}, "bonded_neighbours_Å": {"Ge40": "Ge49 2.42, Ge50 2.42, Ge31 2.43", "Ge46": "F73 1.74, F64 1.74, Cl75 2.10, Ge37 2.48", "Cl75": "Ge46 2.10"}, "loewdin_charges_e": {"Ge40": 0.06, "Ge46": 1.25, "Cl75": -0.13, "mean of all atoms": 0.03}, "moments_muB": {"cell": 1.0, "Ge40": 0.45}, "gap_eV": {"r²SCAN+rVV10": 0.68, "HSE06-D3(BJ)": 1.02}, "dipole_e_Å": -1.79}]}, "structures": {"about": "Positions in Å of the reacting groups and the atoms that hold them, with the vacuum along +z. The minima and saddles are r²SCAN+rVV10's. The slab is periodic in its plane, so two bonded atoms may be printed a cell apart.", "the path's start": "Ge31 5.96 8.07 11.71; Ge37 1.97 8.24 14.19; Ge40 6.04 8.24 14.19; Ge46 4.01 7.65 15.38; Ge49 8.03 7.04 14.86; Ge50 6.07 10.57 14.84; F64 4.01 8.66 16.79; F73 4.01 6.05 16.09; F74 4.01 6.26 13.54; Cl75 2.89 6.77 19.34", "the path's end": "Ge31 6.01 8.08 11.62; Ge37 1.93 8.25 14.30; Ge40 5.89 8.13 14.05; Ge46 3.12 7.38 16.31; Ge49 7.90 7.02 14.81; Ge50 5.92 10.43 14.80; F64 4.86 7.36 16.38; F73 2.77 5.68 16.38; F74 3.89 6.26 14.03; Cl75 2.52 8.18 18.16"}, "notes_on_the_results": {"doubts": ["A lower electronic state turned up at the path's end, and was relaxed there. The path itself was followed in a higher one."]}, "run_times": ["r²SCAN+rVV10 relaxation, with the learned potential PET-MAD choosing the steps, 21 runs (72 to 75 atoms): 61 to 7,114 s each on 16 vCPUs (AMD EPYC, AMD EPYC 9755, Intel Xeon, Intel Xeon 6975P-C, Intel Xeon Platinum 8259CL).", "r²SCAN+rVV10 single point, with a search for lower electronic states, 26 runs (72 to 75 atoms): 125 to 1,800 s each on 16 vCPUs (AMD EPYC, AMD EPYC 9755, Intel Xeon, Intel Xeon 6975P-C, Intel Xeon Platinum 8259CL, Intel Xeon Platinum 8488C).", "search for the lowest product with the learned potential PET-MAD and D3(BJ), 2 runs (74 to 75 atoms): 159 to 194 s each on 16 vCPUs (AMD EPYC, Intel Xeon).", "r²SCAN+rVV10 relaxation of a molecule in the DFT code, with the learned potential PET-MAD choosing the steps, 2 runs (1 to 2 atoms): 16 to 77 s each on 8 vCPUs (AMD EPYC).", "r²SCAN+rVV10 single point of a molecule in the DFT code, with a search for lower electronic states, 2 runs (1 to 2 atoms): 18 to 131 s each on 8 vCPUs (AMD EPYC).", "relaxations with the learned potential PET-MAD and D3(BJ) (74 atoms): 151 s on 8 vCPUs (AMD EPYC).", "search for the step's paths with the learned potential PET-MAD and D3(BJ) (75 atoms): 1,258 s on 16 vCPUs (AMD EPYC).", "starts for a second search with the learned potential PET-MAD and D3(BJ) (75 atoms): 189 s on 8 vCPUs (AMD EPYC).", "searches for saddles and their ends with a learned potential, and not DFT (75 atoms): 137 s on one shared H100.", "single points on a second search's paths with the learned potential PET-MAD and D3(BJ) (75 atoms): 53 s on 4 vCPUs (AMD EPYC).", "r²SCAN+rVV10 search for saddles and their ends in the DFT code, with the learned potential PET-MAD choosing the steps (75 atoms): 13,544 s on 16 vCPUs (Intel Xeon).", "first guesses at the step's saddles with the learned potential PET-MAD and D3(BJ) (75 atoms): 164 s on 16 vCPUs (AMD EPYC).", "relaxations with a learned potential, and not DFT (75 atoms): 17 s on one shared H100.", "checks of the proposed structures with the learned potential PET-MAD and D3(BJ) (75 atoms): 20 s on 8 vCPUs (AMD EPYC).", "rev-vdW-DF2 single point of a molecule in the DFT code, with a search for lower electronic states (1 atoms): 84 s on 8 vCPUs (AMD EPYC).", "RPBE single point of a molecule in the DFT code, with a search for lower electronic states (1 atoms): 26 s on 8 vCPUs (AMD EPYC).", "HSE06-D3(BJ) single point of a molecule in the DFT code, with a search for lower electronic states (1 atoms): 34 s on 8 vCPUs (AMD EPYC).", "rev-vdW-DF2 single point, with a search for lower electronic states, 3 runs (74 to 75 atoms): 92 to 285 s each on 16 vCPUs (AMD EPYC, AMD EPYC 9755, Intel Xeon).", "RPBE single point, with a search for lower electronic states, 3 runs (74 to 75 atoms): 73 to 286 s each on 16 vCPUs (AMD EPYC, AMD EPYC 9755, Intel Xeon).", "HSE06-D3(BJ) single point, with a search for lower electronic states, 2 runs (74 to 75 atoms): 26 to 27 s each on one H100.", "rev-vdW-DF2 single points on 3 structures in the DFT code, with a search for lower electronic states (75 atoms): 1,328 s on 16 vCPUs (Intel Xeon).", "RPBE single points on 3 structures in the DFT code, with a search for lower electronic states (75 atoms): 982 s on 16 vCPUs (Intel Xeon).", "HSE06-D3(BJ) single points on 3 structures in the DFT code, with a search for lower electronic states (75 atoms): 73 s on one H100.", "r²SCAN+rVV10 force constants by finite differences in the DFT code, 6 runs (74 to 75 atoms): 646 to 5,986 s each on 16 vCPUs (AMD EPYC, AMD EPYC 9755, Intel Xeon).", "r²SCAN+rVV10 force constants by finite differences in the DFT code (1 atoms): 99 s on 8 vCPUs (AMD EPYC).", "search for open lines to the bond with the learned potential PET-MAD and D3(BJ) (75 atoms): 711 s on 16 vCPUs (Intel Xeon).", "r²SCAN+rVV10 search for a direct attack in the DFT code, with the learned potential PET-MAD choosing the steps, 5 runs (75 atoms): 2,532 to 7,835 s each on 16 vCPUs (AMD EPYC, Intel Xeon).", "search for an intact product with the learned potential PET-MAD and D3(BJ) (75 atoms): 371 s on 16 vCPUs (AMD EPYC).", "HSE06-D3(BJ) single point, with a search for lower electronic states (74 atoms): 1,448 s on 16 vCPUs (Intel Xeon).", "single points of a molecule or a capped cluster in HSE06-D3(BJ), ωB97M-V, r²SCAN+rVV10, in a triple-zeta basis, in the DFT code, 3 runs (1 to 26 atoms): 4 to 86 s each on 8 vCPUs (AMD EPYC, AMD EPYC 9755)."]}